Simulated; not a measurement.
{"formula": "CaZr2TeO8", "space_group": "Cmmm", "property": "phonon spectrum", "method": {"name": "harmonic phonons by finite displacements in r²SCAN", "program": "The DFT code for the forces and phonopy 4.13 for the interpolation, with our own scripts for the force constants and sums", "known_error": "In our tests of r²SCAN on insulators without moments, the highest optical frequency at Γ, without any longitudinal shift, was typically 1.3% from the measured one (91 crystals) and the entropy at 298 K 1.2% (62), with nine in ten within about 6 and 4%, but one soft polar mode was 30% too low."}, "notes": ["The force constants are from frozen waves at 8 distinct wavevectors, on a superlattice that is at least 13 Å across.", "The LO–TO splitting is from Born charges and ε∞ found by perturbation theory with r²SCAN.", "The optical frequencies at Γ are without the shift of the longitudinal modes.", "The sums over the modes are given whether or not the crystal survives to each temperature, and leave out anharmonicity and thermal expansion.", "An instability between the calculated wavevectors could be missed, as could a weak one to a uniform strain.", "The Debye temperature is that of a Debye spectrum with the same mean frequency, and can lie far from the usual one, which rests on the sound waves.", "The dispersion's lines are in the reciprocal axes of the conventional cell, and run from Γ up to the wave that doubles the primitive cell. A point with * is interpolated, which is least sure for the lowest branches, and can make a real mode imaginary. At ζ = 0 the longitudinal modes have their shift for that direction.", "Wavevectors q are in the reciprocal axes of the conventional cell.", "The values leave out spin–orbit coupling.", "The remaining notes are on the crystal's structure and ground state.", "The gap in r²SCAN is typically 20 to 30% too narrow, by our tests."], "values": {"has_imaginary_modes": false, "highest_frequency_cm-1": 812, "optical_frequencies_at_gamma_cm-1": [103, 103, 128, 147, 172, 198, 207, 245, 251, 273, 282, 290, 299, 326, 338, 348, 372, 385, 385, 420, 425, 438, 467, 501, 541, 566, 570, 571, 588, 624, 727, 745, 793], "highest_longitudinal_frequency_at_gamma_cm-1": 812, "frequencies_at_zone_boundary_cm-1": {"q = (1, 0, 1/2)": [65, 86, 104, 113, 119, 161, 170, 193, 207, 209, 236, 263, 266, 280, 285, 313, 330, 330, 349, 386, 389, 398, 412, 439, 453, 464, 480, 513, 554, 561, 583, 622, 696, 714, 768, 795], "q = (0, 0, 1/2)": [72, 87, 88, 91, 147, 154, 168, 176, 177, 198, 253, 280, 281, 282, 295, 300, 307, 320, 328, 383, 386, 404, 418, 437, 447, 493, 548, 549, 550, 570, 575, 622, 719, 731, 785, 785], "q = (1, 0, 0)": [72, 76, 82, 102, 110, 127, 142, 159, 174, 212, 235, 264, 265, 290, 293, 301, 330, 338, 357, 387, 393, 407, 430, 444, 464, 470, 492, 537, 539, 572, 574, 626, 640, 748, 748, 802], "q = (1/2, 1/2, 0)": [102, 106, 107, 121, 146, 158, 170, 176, 192, 206, 211, 230, 249, 250, 289, 314, 321, 362, 362, 390, 391, 391, 397, 424, 463, 495, 506, 524, 534, 602, 619, 665, 687, 713, 781, 795], "q = (1/2, 1/2, 1/2)": [119, 126, 136, 147, 152, 157, 166, 188, 220, 220, 224, 231, 242, 253, 281, 306, 310, 332, 368, 373, 380, 383, 401, 423, 450, 500, 505, 519, 534, 625, 628, 669, 679, 752, 763, 772]}, "dispersion_cm-1": {"(ζ, 0, 0)": {"ζ = 0": [0, 0, 0, 103, 103, 134, 147, 172, 198, 207, 249, 251, 273, 290, 299, 326, 338, 348, 361, 372, 385, 385, 420, 425, 467, 496, 501, 541, 566, 570, 571, 588, 727, 745, 793, 812], "ζ = 1/2*": [66, 98, 98, 114, 129, 145, 178, 178, 186, 204, 217, 224, 267, 286, 289, 296, 334, 342, 367, 371, 390, 414, 423, 429, 453, 476, 520, 536, 543, 568, 585, 663, 711, 715, 773, 810], "ζ = 1": [72, 76, 82, 102, 110, 127, 142, 159, 174, 212, 235, 264, 265, 290, 293, 301, 330, 338, 357, 387, 393, 407, 430, 444, 464, 470, 492, 537, 539, 572, 574, 626, 640, 748, 748, 802]}, "(0, ζ, 0)": {"ζ = 0": [0, 0, 0, 103, 103, 128, 147, 198, 206, 207, 245, 251, 282, 290, 299, 302, 326, 348, 372, 385, 385, 388, 420, 425, 438, 467, 501, 566, 569, 571, 588, 624, 727, 735, 745, 793], "ζ = 1/2*": [60, 71, 102, 120, 135, 136, 146, 181, 195, 203, 216, 239, 268, 279, 296, 302, 339, 357, 358, 386, 394, 400, 401, 417, 456, 485, 492, 547, 564, 572, 614, 625, 649, 746, 751, 800], "ζ = 1": [72, 76, 82, 102, 110, 127, 142, 159, 174, 212, 235, 264, 265, 290, 293, 301, 330, 338, 357, 387, 393, 407, 430, 444, 464, 470, 492, 537, 539, 572, 574, 626, 640, 748, 748, 802]}, "(0, 0, ζ)": {"ζ = 0": [0, 0, 0, 103, 103, 128, 164, 172, 198, 207, 245, 251, 273, 282, 290, 326, 334, 338, 348, 385, 385, 420, 425, 430, 438, 501, 537, 541, 566, 570, 571, 624, 706, 727, 785, 793], "ζ = 1/4*": [36, 49, 102, 102, 115, 117, 170, 188, 188, 189, 250, 261, 282, 286, 299, 301, 322, 331, 340, 384, 384, 417, 419, 437, 438, 497, 544, 544, 557, 570, 573, 623, 713, 729, 783, 791], "ζ = 1/2": [72, 87, 88, 91, 147, 154, 168, 176, 177, 198, 253, 280, 281, 282, 295, 300, 307, 320, 328, 383, 386, 404, 418, 437, 447, 493, 548, 549, 550, 570, 575, 622, 719, 731, 785, 785]}}, "density_of_states": {"bin_width_cm-1": 50, "percent_of_modes": [0, 4, 12, 10, 7, 9, 9, 9, 8, 5, 6, 4, 5, 2, 4, 5, 1]}, "mean_frequency_cm-1": 372, "mean_frequency_by_element_cm-1": {"Ca": 252, "Zr": 217, "Te": 260, "O": 440}, "debye_temperature_of_the_mean_frequency_K": 714, "widest_gap_cm-1": 0, "zero_point_energy_meV_per_atom": 69.2, "vibrational_free_energy_meV_per_atom": {"50 K": 69, "100 K": 68, "200 K": 60, "298 K": 45, "600 K": -38, "1000 K": -202}, "vibrational_entropy_J_per_K_mol_atoms": {"50 K": 0.9, "100 K": 4.0, "200 K": 11.5, "298 K": 18.2, "600 K": 33.1, "1000 K": 45.2}, "isochoric_heat_capacity_J_per_K_mol_atoms": {"50 K": 2.4, "100 K": 7.2, "200 K": 14.7, "298 K": 18.7, "600 K": 23.0, "1000 K": 24.2}, "isochoric_specific_heat_at_298_K_J_per_g_K": 0.471, "mean_on_site_force_constant_N_per_m": {"Ca": 181, "Zr": 340, "Te": 699, "O": 218}, "rms_displacement_along_one_axis_at_298_K_Å": {"Ca": 0.08, "Zr": 0.064, "Te": 0.051, "O": 0.084}, "rms_displacement_along_one_axis_at_0_K_Å": {"Ca": 0.046, "Zr": 0.034, "Te": 0.027, "O": 0.057}, "rms_displacement_by_axis_at_298_K_Å": {"Ca": {"a": 0.103, "b": 0.069, "c": 0.062}, "Zr": {"a": 0.057, "b": 0.078, "c": 0.055}, "Te": {"a": 0.048, "b": 0.055, "c": 0.049}, "O": {"a": 0.093, "b": 0.085, "c": 0.072}}}, "structure": {"cell": {"a": 6.759, "b": 6.889, "c": 6.605}, "sites": [["Ca", "2a", 0, 0, 0], ["Zr", "4l", 0, 0.5, 0.2442], ["Te", "2d", 0, 0, 0.5], ["O", "4i", 0, 0.3204, 0], ["O", "4j", 0, 0.285, 0.5], ["O", "8o", 0.195, 0, 0.2894]], "relaxed_in": "r²SCAN", "starting_structure": "a calculated one from the Alexandria database"}, "ground_state": {"method": "r²SCAN", "program": "dft", "energy_above_hull_meV_per_atom": 63, "magnetic_order": "none"}, "notes_on_the_results": {"notes": ["The zone's boundary is listed only where a wave doubles the cell. The softest mode there has 68% of its kinetic energy on Zr, 17% on O and 15% on Ca, and moves the atoms mostly along b.", "The spectrum has no gap wider than 6 cm⁻¹."]}, "run_times": {"this_property": ["r²SCAN single point, 15 runs (12 atoms, 128 k-points): 12 to 31 s each on 4 vCPUs (Intel Xeon), summing to 6.2 min.", "r²SCAN single point, 63 runs: from 12 s (24 atoms, 64 k-points) to 52 s (48 atoms, 32 k-points) on 16 vCPUs (Intel Xeon), summing to 26 min.", "r²SCAN DFPT permittivity and Born charges with their ground state (12 atoms, 72 k-points, further k-points of its own for the field's response): 7 s on 16 vCPUs (AMD EPYC).", "phonopy, phonon spectrum and thermal properties from given force constants (12 atoms): 2 s on 4 vCPUs (AMD EPYC).", "phonopy, phonon density of states from given force constants (12 atoms): 2 s on 4 vCPUs (AMD EPYC).", "phonopy, phonon dispersion from given force constants (12 atoms): 1 s on 4 vCPUs (AMD EPYC).", "Together these used 7.4 vCPU-hours."]}}